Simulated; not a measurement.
{"formula": "Tl3Cr2USe6", "space_group": "C2/m", "property": "plasma frequency and Fermi velocity", "method": {"name": "r²SCAN+rVV10", "program": "The DFT code and BoltzTraP2 26.3.1", "known_error": "In our tests on 28 metals, its plasma frequencies missed the measured ones by 13% in the median and were mostly too high, most of all in the magnets Fe and FeSn, at 1.7 and 2.6 times the measured."}, "notes": ["BoltzTraP2 interpolated the bands from 546 irreducible k-points. The sums over the Fermi surface are at 300 K, without spin–orbit coupling. The plasma frequency is Drude's, unscreened. All electrons are taken to have one mean free path λ, which isn't calculated. Correlations that make electrons heavier are left out.", "In reality an actinide's 5f bands are much changed by spin–orbit coupling and by correlation, which are left out, so these figures are only a rough guide wherever those bands reach the Fermi level.", "These are the figures of the magnetic order that is given, and can change much with that order.", "The remaining notes are on the crystal's structure and ground state.", "A partly filled 5f shell has several states in r²SCAN, and a calculation can end in one that is up to 0.1 eV per atom above the lowest, with another gap and another ranking of the magnetic orders.", "The ground state's moments on uranium are the spins alone, without the orbital moments that spin–orbit coupling brings. The real moments on uranium, and their order, may be quite different, or they may vanish.", "r²SCAN puts the filled 5f levels of uranium too high and the empty ones too low, which can close a gap, and then makes its magnetic order unreliable.", "Without a U, r²SCAN+rVV10 can turn an insulating sulfide or selenide with moments into a metal, as r²SCAN did GaV₄S₈ in our tests, though most such metals had no gap in HSE06 either.", "r²SCAN+rVV10 can give a metal moments that are too large, or that the real one lacks, and can choose the wrong order."], "structure": {"cell": {"a": 6.723, "b": 11.606, "c": 8.09, "beta": 106.4}, "sites": [["Tl", "2a", 0, 0, 0], ["Tl", "4g", 0, 0.3421, 0], ["Cr", "4h", 0, 0.1666, 0.5], ["U", "2d", 0, 0.5, 0.5], ["Se", "4i", 0.2035, 0, 0.6871], ["Se", "8j", 0.2446, 0.3202, 0.6932]], "relaxed_in": "r²SCAN+rVV10", "starting_structure": "a calculated one from the Alexandria database"}, "values": {"plasma_frequency_eV": 1.18, "rms_fermi_velocity_1e5_m_per_s": 2.02, "resistivity_times_mean_free_path_1e-16_ohm_m2": 78.9, "lowest_plasma_frequency_eV": 1.1, "highest_plasma_frequency_eV": 1.27, "resistivity_times_mean_free_path_along_best_axis_1e-16_ohm_m2": 71.0, "resistivity_times_mean_free_path_along_worst_axis_1e-16_ohm_m2": 86.0, "spin_polarisation_of_current_percent": 100}, "ground_state": {"method": "r²SCAN+rVV10", "program": "dft", "energy_above_hull_meV_per_atom": 19, "magnetic_order": "ferromagnetic"}, "notes_on_the_results": {"notes": ["The plasma frequency is 1.27 eV at 10° from a, 1.15 along b and 1.10 at 10° from the normal to the ab plane, with a root mean square of 1.18.", "The resistivity times λ is 71.0 × 10⁻¹⁶ Ω m² at 3° from a, 81.4 at 3° from the normal to the ab plane and 86.0 along b, with a harmonic mean of 78.9.", "The mean plasma frequency is 1.18 eV for the majority spin and 0.00 eV for the minority spin, which add in squares. In these sums the two spins have 0.33 and 0.00 states per eV and atom. With one relaxation time, the current's spin polarisation is 100%, in favour of the majority spin."]}, "run_times": {"this_property": ["r²SCAN+rVV10 single point with band energies, 5 runs (12 atoms, 384 k-points, spin-polarised): from 59 s (bands at 77 k-points) to 2.6 min (bands at 320 k-points) on 16 vCPUs (Intel Xeon), summing to 10 min.", "BoltzTraP2, band interpolation and Boltzmann transport, 3 runs (12 atoms, 7 bands): from 3 s (77 irreducible k-points) to 3 s (546 irreducible k-points) on 4 vCPUs (Intel Xeon), summing to 9 s.", "Together these used 2.8 vCPU-hours."]}}